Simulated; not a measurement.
{"formula": "Sn2GeF8", "space_group": "C2/m", "property": "electric field gradients and quadrupole couplings", "method": {"name": "r²SCAN+rVV10", "program": "dft", "known_error": "In our tests on 74 crystals, 83 quadrupole couplings of various elements lay typically 10% from the measured ones, and within 25% four times in five, though small ones can be far off."}, "notes": ["The gradients are for atoms at rest. Vzz is the tensor's principal value of largest size. A coupling is the size of eQVzz/h, for the isotope's tabulated quadrupole moment Q (Stone, IAEA, INDC(NDS)-0833, 2021). A site's number counts its element's sites in the structure's order.", "Spin–orbit coupling is left out, which can move the gradients at and beside Sn. In our tests it moved some heavy elements' by next to nothing, and Bi's in Bi₂Se₃ by over half.", "The remaining notes are on the crystal's structure and ground state.", "The gap of a halide in r²SCAN+rVV10 is typically 25 to 35% too narrow, by our tests."], "values": {"sites": {"Sn": {"Vzz_1e21_V_per_m2": -23.4, "asymmetry": 0.2}, "Ge": {"Vzz_1e21_V_per_m2": -1.72, "asymmetry": 0.18, "Vzz_axis": "towards a neighbouring F", "isotope": "73Ge", "quadrupole_coupling_size_MHz": 8.15, "highest_NQR_line_MHz": 1.35}, "F1": {"Vzz_1e21_V_per_m2": 15.6, "asymmetry": 0.01}, "F2": {"Vzz_1e21_V_per_m2": 7.87, "asymmetry": 0.51}, "F3": {"Vzz_1e21_V_per_m2": 15.1, "asymmetry": 0.13}}}, "structure": {"cell": {"a": 9.406, "b": 7.13, "c": 5.32, "beta": 105.67}, "sites": [["Sn", "4i", 0.355, 0, 0.7097], ["Ge", "2a", 0, 0, 0], ["F", "4i", 0.1148, 0, 0.7795], ["F", "4i", 0.3999, 0, 0.1167], ["F", "8j", 0.1152, 0.1785, 0.1966]], "relaxed_in": "r²SCAN+rVV10", "starting_structure": "a calculated one from the Alexandria database"}, "ground_state": {"method": "r²SCAN+rVV10", "program": "dft", "energy_above_hull_meV_per_atom": 24, "magnetic_order": "none"}, "notes_on_the_results": {"notes": ["By Löwdin's projections, Ge's p orbital along the axis of Vzz holds 0.46 electrons, and the two across it 0.46 each on average. These counts move charge from anions to cations, so they compare only between sites with like neighbours, and to about 0.03 electron. In our tests an imbalance of under 0.2 electron followed the gradient poorly."]}, "run_times": {"this_property": ["r²SCAN+rVV10 single point with electric field gradients (11 atoms, 245 k-points): 11 s on 16 vCPUs (AMD EPYC).", "r²SCAN+rVV10 single point (11 atoms, 245 k-points): 9 s on 16 vCPUs (AMD EPYC).", "Together these used 5.3 vCPU-minutes."]}}